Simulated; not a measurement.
{"formula": "NbMnIr2", "space_group": "P4/mmm", "property": "optical response and colour of a metal", "method": {"name": "r²SCAN", "program": "dft", "known_error": "In our tests on 21 metals, its reflectance near 633 nm missed the measured one by 4 percentage points in the median, but by 19 to 28 in copper, TiN and AuAl₂, and in an earlier test by 38 in VN."}, "notes": ["The spectrum is that of independent particles, without local fields or spin–orbit coupling. The free electrons' damping isn't calculated, but taken as 0.1 eV. The transitions between bands are smeared by 0.1 eV, and their lifetimes, which would smooth peaks and dips, are left out.", "A reflectance is a flat surface's at normal incidence, and the colour is that of its mirror reflection in daylight. They and ε are means over polarisations. The film is free-standing and has that mean ε, and the sunlight is AM1.5G. The sphere is far smaller than the wavelength, and a value for a range is a mean over photon energy. The dip is the lowest clear local minimum from 390 to 750 nm, and its place is only rough.", "These are the figures of the magnetic order that is given, and can change much with that order. The plasma energy and colour can be far off if the moments are false.", "The lowest plasmon is taken as the first energy at which ε₁ rises through zero with an ε₂ under 2, or under 5 if that zero is sharp. The strongest peak of energy loss can lie far higher. Over 8 eV ε₁ often grazes zero, so the plasmon can be many eV wide, and another zero could have counted. Its energy hasn't been tested against measurement.", "The remaining notes are on the crystal's structure and ground state.", "r²SCAN can give a metal moments that are too large, or that the real one lacks, and can choose the wrong order."], "structure": {"cell": {"a": 4.015, "c": 3.671}, "sites": [["Nb", "1a", 0, 0, 0], ["Mn", "1c", 0.5, 0.5, 0], ["Ir", "2e", 0, 0.5, 0.5]], "relaxed_in": "r²SCAN", "starting_structure": "a calculated one from the Alexandria database"}, "values": {"unscreened_plasma_energy_of_free_electrons_eV": 3.94, "least_unscreened_plasma_energy_over_polarisations_eV": 3.52, "polarisation_of_plasmon_and_onset": "along c", "lowest_plasmon_eV": 14.09, "interband_onset_eV": null, "reflectance_percent": {"450 nm": 58, "550 nm": 58, "633 nm": 58, "650 nm": 58}, "permittivity_at_633_nm": {"ε1": 11, "ε2": 33}, "dip_in_reflectance": {"wavelength_nm": 700, "reflectance_percent": 56}, "interband_ε2": {"0.5 eV": 69, "0.75 eV": 60, "1 eV": 42, "1.25 eV": 36, "1.5 eV": 33, "2 eV": 32, "3 eV": 32, "5 eV": 11}, "colour_CIELAB": {"L*": 81, "a*": -1, "b*": -1, "C*": 1}, "sunlight_absorbed_by_an_opaque_piece_percent": 40, "daylight_through_a_10_nm_film_percent": 12, "width_of_hyperbolic_range_eV": 0.0, "absorption_of_a_small_sphere_in_water_um2_per_um3": {"400 to 700 nm": 7.4, "700 to 1350 nm": 3.6}, "mean_interband_ε2_from_800_to_2500_nm": 47}, "ground_state": {"method": "r²SCAN", "program": "dft", "energy_above_hull_meV_per_atom": 15, "magnetic_order": "antiferromagnetic"}, "notes_on_the_results": {"notes": ["The free electrons' plasma energy is 3.94 eV (3.5 across c and 4.7 along c). The plasmon is given for light polarised along c, where the crystal conducts best. That polarisation's ε₁ first rises through zero at 0.84 eV, but with an ε₂ of 40 that is too damped to count as a plasmon. The lowest zero that is sharp, or has little loss, is the plasmon at 14.09 eV.", "For light polarised along c, the ε₂ of the transitions between bands is already over 1 at 0.3 eV, the lowest energy that is looked at, so no onset is given. A clear window, in which it stays under 1 just above the plasmon, is looked for only where the plasmon lies under 5 eV.", "The absorption of a small sphere of it in water has no strong, clear peak between 0.5 and 5 eV, but rises to 42 μm² per μm³ by 5 eV. The sphere's plasmon needs ε₁ near −3.5 and a small ε₂.", "From 0.84 eV to 1.10 eV, ε₁ is negative for one polarisation and positive for another, and that is the widest of several such stretches. But to count as hyperbolic it has to be larger in size than ε₂ in both, and no such range is 0.05 eV wide. Within that stretch it comes nearest at 1.04 eV, where ε is −2.4 + 42i across c and 18 + 40i along c."]}, "run_times": {"this_property": ["r²SCAN single point with independent-particle optics (8 atoms, 720 k-points, 360-point k-mesh for the optics, 141 bands, k·p interpolation between the k-points, spin-polarised): 3.6 min on 4 vCPUs (AMD EPYC)."]}}